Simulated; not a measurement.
{"material": "amorphous Si₉₅Al₅ oxynitride with 95% N", "nominal_atomic_percent": {"Al": 2.14, "N": 54.38, "O": 2.86, "Si": 40.62}, "how_its_cells_were_made": "The learned potential PET-MAD-S 1.6 cooled 6 melts of about 102 atoms (starting temperature 3400 to 4400 K) at 75 to 97 K/ps, with its pressure corrected to DFT's, to 45% of their starting temperature, and then to 300 K in a few ps. VASP, in r²SCAN+rVV10 without spin, then relaxed each glass's atoms and volume at 0 K. Springs kept the hot anions from pairing. So fast a quench leaves more disorder than a real glass has, and the composition may really crystallise or unmix.", "cells": 6, "density": {"method": "The volume that VASP's r²SCAN+rVV10 gave after the learned potential's quench.", "known_error": "It was 4% from the measured density (root mean square) in 45 oxide glasses and dense films.", "g_per_cm3": 3.05}, "thermal_conductivity": {"method": "Calculated by the harmonic theory of Allen and Feldman, in r²SCAN+rVV10 without spin, by our plane-wave PAW DFT code. That relaxed each cell's atoms again at its volume, to 0.003 eV/Å, and found its force constants by perturbation theory, at 500 eV and Γ. They were interpolated to 4×4×4 wavevectors, with the long-ranged forces of the Born charges. A mode's diffusivity sums its couplings to the others by the heat flux, and we gave that sum's delta function a Gaussian's standard deviation of 1.8 to 1.9 meV, which is four spacings of the lower half of the modes. The modes have Bose–Einstein statistics, and the structure is frozen at every temperature. Anharmonicity, the long free paths of sound waves, any electrons' heat and a film's interfaces are left out.", "known_error": "It usually reads low, and it failed its check on films. For about 55 bulk oxide glasses at room temperature, it gave a median 0.8 of the measured value, and 0.65 to 1.1 for eight in ten. About a quarter of those were measured as diffusivities, which we multiplied by our own heat capacities. For 19 oxide and nitride films the median was 0.8 too, but that range was 0.5 to 1.6, and it predicted the changes between one laboratory's films no better than assuming none. In–Zn and In–Ga–Zn oxides read 0.45 to 0.75, and no oxide of Hf or Zr could be checked. Other temperatures are nearly unchecked, and the cold values can be much lower still, as Si₃N₄'s was at 100 K.", "numerical_tests": "In tests on three to fourteen oxide cells each, other k-points, a higher cutoff or HSE06 moved the value at 300 K by under 2%. Twice the atoms moved Al₂O₃'s by 2%, and SiO₂'s by −1 ± 8%. VASP's force constants, with our own sum, agreed within 3% in two cells.", "cautions": ["Some of these results are doubtful; see the notes after them."], "at_300_k_w_per_m_k": 1.48, "its_standard_error_over_the_cells": 0.03, "by_cell_at_300_k_w_per_m_k": {"1": 1.52, "2": 1.42, "3": 1.59, "4": 1.5, "5": 1.43, "6": 1.4}, "thermal_diffusivity_at_300_k_mm2_per_s": 0.707, "by_temperature_w_per_m_k": {"100 K": 0.518, "150 K": 0.857, "200 K": 1.12, "250 K": 1.33, "300 K": 1.48, "400 K": 1.68, "500 K": 1.8, "600 K": 1.88}, "notes_on_the_results": {"cautions": ["In every cell, halving or doubling the Gaussian changes the value at 100 K by 18 to 24%."]}}, "minimum_thermal_conductivity": {"method": "Cahill and Pohl's formula, for comparison, with the speeds of sound from Voigt's averages of VASP's r²SCAN+rVV10 elastic constants. For those a learned potential proposed how the ions follow a strain.", "known_error": "For about 75 oxides and nitrides, the value at 300 K was a median 1.0 times the measured one, and 0.7 to 1.6 for eight in ten. Such cells' Young's moduli average about a fifth under the measured ones, so the speeds are probably a tenth low.", "longitudinal_and_transverse_speeds_km_per_s": [10.0, 5.82], "at_300_k_w_per_m_k": 1.6, "at_high_temperature_w_per_m_k": 2.4}, "thermodynamics": {"method": "Our harmonic sums over the same r²SCAN+rVV10 modes of our DFT code, at constant volume.", "known_error": "They weren't checked against measurements. They leave out anharmonicity, expansion, the glass transition and the configurational entropy.", "heat_capacity_j_per_g_k": {"100 K": 0.155, "150 K": 0.305, "200 K": 0.449, "250 K": 0.576, "300 K": 0.684, "400 K": 0.848, "500 K": 0.956, "600 K": 1.03}, "vibrational_entropy_at_300_k_j_per_k_and_mole_of_atoms": 9.91, "zero_point_energy_mev_per_atom": 111.0}, "vibrations": {"method": "Our sums over the same harmonic r²SCAN+rVV10 modes and Allen–Feldman diffusivities of our DFT code, with the cells pooled. A participation ratio is 1 where all atoms share a mode's energy equally.", "known_error": "They weren't checked against measurements. In four cells of various glasses, VASP's wavenumbers agreed within about 5 cm⁻¹ (root mean square). So small a cell describes the lowest band poorly, and overstates a localised mode's participation ratio.", "columns": ["per cent of the modes", "their mean diffusivity in mm²/s", "per cent of the conductivity at 300 K", "their mean participation ratio at Γ", "per cent of the infrared intensity at Γ, by the Born charges of every cell"], "by_wavenumber_per_cm": {"0 to 100": [0.7, 3.874, 6.6, 0.08, 0.1], "100 to 200": [6.3, 1.205, 18.5, 0.47, 0.5], "200 to 300": [11.4, 0.854, 22.2, 0.49, 1.3], "300 to 400": [13.5, 0.771, 21.2, 0.5, 2.6], "400 to 500": [12.4, 0.634, 14.0, 0.48, 6.4], "500 to 600": [8.8, 0.548, 7.2, 0.46, 6.2], "600 to 700": [9.4, 0.406, 4.7, 0.4, 7.1], "700 to 800": [8.4, 0.216, 1.7, 0.28, 17.0], "800 to 900": [9.8, 0.227, 1.7, 0.26, 26.6], "900 to 1000": [8.4, 0.241, 1.2, 0.23, 18.2], "1000 to 1100": [6.7, 0.263, 0.8, 0.21, 9.5], "1100 to 1200": [3.2, 0.22, 0.2, 0.1, 3.4], "1200 to 1300": [0.9, 0.048, 0.0, 0.03, 0.7], "1300 to 1400": [0.2, 0.02, 0.0, 0.02, 0.3]}}, "dielectric_response": {"method": "Perturbation theory in r²SCAN+rVV10 by our DFT code, on a shifted 2×2×2 mesh, with the ions' part from the harmonic modes at Γ. One soft mode can dominate that part in a cell, so these are medians over every cell.", "known_error": "These weren't themselves checked against measurements. In 356 oxide cells both constants were a median 2% above those of a method in VASP, whose static constant erred by about 25% against measured oxides. That one was 1.6 to 1.8 times too high for five of nine films with much La or Zr, and only 0.4 to 0.6 of the four highest measured constants, those of Nb₂O₅, SrTa₂O₆, LaLuO₃ and a bismuth borate.", "electronic_dielectric_constant": 4.07, "static_dielectric_constant": 8.37, "mean_born_charges_e": {"Al": 2.84, "N": -2.45, "O": -2.11, "Si": 3.28}}, "run_times": ["r²SCAN+rVV10 relaxation, perturbation theory with a field and Allen–Feldman sums in our DFT code, 6 runs (98 to 103 atoms): 275 to 399 s each on 16 vCPUs (AMD EPYC)."]}